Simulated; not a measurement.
{"formula": "MgRhAu", "space_group": "Cmcm", "property": "band gap", "method": {"name": "HSE06, without phonons or spin–orbit coupling", "program": "dft", "known_error": "In our tests HSE06 closed several narrow gaps, of up to 0.3 eV, and an optical one of 0.75 eV. A zero can also be false where the real crystal has a lower symmetry."}, "values": {"band_gap_eV": 0.0, "band_gap_with_spin_orbit_eV": null}, "structure": {"cell": {"a": 2.867, "b": 14.538, "c": 4.559}, "sites": [["Mg", "4c", 0, 0.1137, 0.25], ["Rh", "4c", 0, 0.7683, 0.25], ["Au", "4c", 0, 0.4404, 0.25]], "relaxed_in": "r²SCAN", "starting_structure": "a calculated one from the Alexandria database"}, "ground_state": {"method": "r²SCAN", "program": "dft", "energy_above_hull_meV_per_atom": 114, "band_gap_eV": 0.0, "band_gap_with_spin_orbit_eV": 0.0, "magnetic_order": "none"}, "notes_on_the_results": {"notes": ["HSE06 with spin–orbit coupling wasn't run, since so plain a metal would have no gap with it either."]}, "run_times": {"this_property": ["HSE06 single point with band energies (6 atoms, 200 k-points, bands at 10 k-points): 24 s on 16 vCPUs (Intel Xeon)."]}}